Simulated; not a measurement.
{"material": "bilayer TiTeS", "family": "van der Waals bilayers", "design": {"layer": "TiTeS"}, "joint": "bilayer TiTeS", "method": "Two layers in vacuum, at 0 K, with their atoms and lattice relaxed in r²SCAN+rVV10 (PAW, 500 eV, and 700 eV for the lattice). They are also pressed up to 1.2 Å closer and relaxed again, and the lower minimum is kept. Stiffnesses are those between the layers' centres of mass, with each plane of atoms free to move as a whole, and that for shear is the mean of two directions. The parted layers keep the joint's lattice. Where a crystal has two unlike gaps that alternate, only one is calculated. Band gaps are found on a k-mesh, where any spin–orbit shift is r²SCAN's, and any shift to HSE06 is interpolated from a mesh that may be coarser. Energies and forces have no spin–orbit coupling or dipole correction. No other stacking, magnetic order or charge-density wave is sought.", "check_against_measurements": {"summary": "Against the shear modes of few-layer graphene, hBN and 18 stacks of chalcogenides, measured by Raman scattering or pump and probe, the mean shear stiffness was 38% off in a change between two of them, and it met the check's bar only without Bi₂Te₃ (Zhao et al., 2014), which had been set aside beforehand. It was too low in every case, and by 26 to 62% in the tellurides, among them MnBi₂Te₄ (Bartram et al., 2022), the only magnet or ternary, and one crystal's softer direction was threefold off (Froehlicher et al., 2017). Against breathing modes the normal stiffness was too low in 17 of 20 crystals, and most of its error is from Bi₂Te₃ and MnBi₂Te₄, whose measurements others contradict. The gap was 0.15 Å wider on average than 26 bulk crystals' (Crystallography Open Database), or 0.08 Å without the four whose outermost atoms are pnictogens. The work of separation missed its bar, and at 0.19 J/m² off in a change did no better than predicting none.", "properties": {"shear stiffness": {"bar": "met", "least_change_taken_as_resolved": "40%"}, "normal stiffness": {"bar": "missed, with an error in a change of 76% on all 20 crystals, against a bar of 28%, and 104% for predicting no change", "least_change_taken_as_resolved": "80%"}, "gap between the layers": {"bar": "missed, with an error in a change of 0.33 Å, against a bar of 0.15, and 0.64 for predicting no change", "least_change_taken_as_resolved": "0.35 Å"}}, "failed": {"work of separation": "an error in a change of 0.19 J/m², against a bar of 0.10 and 0.19 for predicting no change"}}, "start": "The layers began as they lie in a library's structure of the crystal, which a learned potential had relaxed. The library doesn't list that structure as measured. Their gap began at 3.44 Å. Once relaxed, they were pressed 1.2 Å closer and relaxed again, which led to the same energy, within 0.002 J/m².", "spins": "The calculation has no spin polarisation.", "k_mesh": [17, 17], "values": {"normal_stiffness_GPa_per_nm": 58.4, "breathing_mode_per_cm": 32.6, "breathing_mode_share_of_rigid_motion": 1.0, "shear_stiffness_GPa_per_nm": 17.0, "shear_modes_per_cm": [17.6, 17.6], "gap_between_outermost_nuclei_angstrom": 3.246, "nearest_atoms": "S–Te", "nearest_distance_angstrom": 3.85, "work_of_separation_J_per_m2": 0.314, "rigid_pull_angstrom_and_J_per_m2": [[-0.3595, 0.0559], [-0.1795, 0.0116], [0.0005, 0.0], [0.1805, 0.0083], [0.3605, 0.0277], [0.5405, 0.0526], [0.7205, 0.0793], [0.9005, 0.1054], [1.0805, 0.1299]], "one_layer_as_it_lies_in_the_joint": {"method": "HSE06 plus r²SCAN's spin–orbit shift", "band_gap_eV": 0}, "bilayer": {"method": "HSE06 plus r²SCAN's spin–orbit shift", "band_gap_eV": 0}}, "structure_before_relaxing": {"lattice_angstrom": [[3.6035, 0.0, 0.0], [-1.8018, 3.1207, 0.0], [0.0, 0.0, 25.92]], "symbols": ["Ti", "S", "Te", "Ti", "S", "Te"], "positions_angstrom": [[0.0, 2.08, 10.023], [1.802, 1.04, 11.24], [0.0, 0.0, 8.155], [0.0, 2.08, 16.548], [1.802, 1.04, 17.765], [0.0, 0.0, 14.68]], "layer": [0, 0, 0, 1, 1, 1]}, "structure": {"lattice_angstrom": [[3.5872, 0.0, 0.0], [-1.7936, 3.1066, 0.0], [0.0, 0.0, 25.92]], "symbols": ["Ti", "S", "Te", "Ti", "S", "Te"], "positions_angstrom": [[0.0, 2.071, 10.12], [1.794, 1.036, 11.34], [0.0, 0.0, 8.251], [0.0, 2.071, 16.458], [1.794, 1.036, 17.668], [0.0, 0.0, 14.585]], "layer": [0, 0, 0, 1, 1, 1]}, "run_times": ["r²SCAN+rVV10 relaxation of the lattice in the DFT code, 2 runs (6 atoms): 63 to 138 s each on 4 vCPUs (AMD EPYC).", "r²SCAN+rVV10 relaxation, 3 runs (3 to 6 atoms): 10 to 24 s each on 4 vCPUs (AMD EPYC).", "r²SCAN+rVV10 single points, 6 runs (6 atoms): 42 to 316 s each on 4 vCPUs (AMD EPYC).", "r²SCAN+rVV10 band edges, 4 runs (3 to 6 atoms): 4 to 7 s each on 16 vCPUs (AMD EPYC, Intel Xeon).", "r²SCAN spin–orbit band edges, 2 runs (3 to 6 atoms): 7 to 45 s each on 16 vCPUs (AMD EPYC, Intel Xeon).", "HSE06 band edges, 2 runs (3 to 6 atoms): 15 s each on 16 vCPUs (AMD EPYC, Intel Xeon)."]}